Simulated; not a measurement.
{"material": "amorphous SiO₂/largely crystalline HfO₂ with an oxide layer of Ho, at 3.6×10¹⁴ cations/cm²", "family": "thinner and thicker dipole layers between amorphous silica and largely crystalline hafnia", "design": {"dopant": "Ho", "codopant": null, "share": 50, "cations": 4}, "added_cations_1e14_per_cm2": {"Ho": 3.63}, "method": "Learned potentials made this structure. NEP89 quenched the two films, and PET-MAD relaxed them, and then, with every mass set to 25 u, melted the middle of the stack at 5000 K, held it at 3200 K for 4.5 ps, cooled it to 1400 K in 9 ps and then to 100 K, and relaxed it. r²SCAN in our DFT code at 500 eV (PAW, Γ point, dipole correction) then relaxed it for up to 12 steps, towards 0.12 eV/Å. Atoms tagged 0 stayed where the potentials put them, and those tagged 2 moved as one body. The undoped stacks' and crystalline oxides' values were calculated beforehand in our DFT code, with the same PAW files. A threshold shift is the vacuum step of a blank, which is the same stack with a layer of HfO₂, less this stack's. The learned potential is poor for open 4f shells, so it melted Y in place of Ho, and only the DFT relaxation tells the two apart. There Ho is trivalent, with its 4f electrons held in the core, so their levels are left out of the gap. The blank's layer has as many cations as this one. What HSE06 adds to the blank is taken from a blank with eight. No cell was tested for whether bonds still join the silica to the hafnia.", "check_against_measurements": "At this dose the method failed its check. With La, Al and Y, mean shifts from the blank were 0.165 V off, where predicting no shift gives 0.166, though the three came out in the measured order. From the stack with no layer, which wasn't the check's zero, they were 0.05 V off. The measured values were interpolated or scaled from other doses, and the other elements and quantities are unchecked at this one. No measured shift was compared for Ho.", "limits": "There is no silicon channel, gate metal or fixed charge, and the layer was put at the interface by hand. The potentials have no explicit long-range electrostatics. PET-MAD's energies favour large dipoles more than r²SCAN's do, so it probably exaggerates differences between layers. The slab's free faces can set its gap. The melt's height is fixed by an assumed volume for each oxide, which the added thickness mostly repeats.", "note": "This is one small glass. Its step scatters from glass to glass by 0.6 to 1.2 V, depending on the layer, so only the mean of many is a prediction. A state's shares are as our DFT code divides it among the atoms, and another division would give other shares.", "caution": "Some of these results are doubtful; see the notes after them.", "zero_of_the_shifts": "The blank only adds HfO₂ to HfO₂, which should shift nothing, yet its vacuum step lies 0.21 ± 0.05 V from that of the stack with no layer, for an unknown cause. So the zero of these shifts is unsure by about that much, and those from the blank were mostly more negative than the measured ones. This layer's mean shift is negative from the blank and positive from the stack with no layer, so the calculation doesn't show which way it moves a threshold.", "threshold_shift_of_all_cells_V": {"mean": -0.063, "standard_error": 0.062, "cells": 128, "mean_from_the_stack_with_no_layer": 0.15}, "r2SCAN": {"vacuum_step_hafnia_less_silica_eV": -0.376, "slab_gap_eV": 4.028, "highest_filled_state_shares": {"Si": 0.0, "O": 0.96, "Hf": 0.04, "Ho": 0.0}, "lowest_empty_state_shares": {"Si": 0.34, "O": 0.62, "Hf": 0.01, "Ho": 0.03}, "threshold_shift_V": -1.444, "largest_force_left_eV_per_angstrom": 0.051, "dopants": {"Ho": {"effective_coordination_number": 5.24, "oxygen_bond_angstrom": 2.219, "share_of_its_oxygens_on_Si": 0.53, "share_of_its_oxygens_on_Hf": 0.63}}, "Si_O_Si_bridges": 43, "oxygens_on_one_Si": 10, "O_O_bonds": 0}, "structure_from_the_learned_potentials": {"cell_angstrom": [10.5, 10.5, 28.0], "elements": "Si Si Si O O O O O Si O O O O O O O O O Si O Si O O O Si O O O O O Si O Si O O Si Si O Si Si Si O O O Si O O O Si O O Si O Si Si O O O O O O O O Si O O O Si Si O Si Si Hf O O Hf Hf O Hf O O O O O O Hf O Hf O Hf Hf O O Hf Hf O O O O Hf O O Hf O O O O Hf Hf Hf O Hf O O O O O Hf O O O O O Hf O Hf Hf O Hf O O O Hf O Hf O O O O O Hf O O O O O Ho O Ho O Ho O O Ho", "tags": "1010001100100101101101001010101101011000111101100110110100011001010110001221222122211212222212121222111211211122111121211121212211112222212111211111111111", "positions_angstrom": [[5.311, 9.012, 11.268], [5.356, 6.507, 6.042], [5.198, 2.601, 9.096], [4.18, 5.397, 5.881], [1.628, 4.806, 5.809], [1.114, 8.47, 7.976], [4.793, 2.149, 10.638], [2.312, 3.262, 12.505], [8.049, 5.33, 6.253], [6.78, 2.412, 8.706], [9.552, 2.095, 15.095], [6.089, 2.103, 6.19], [2.906, 4.525, 8.105], [8.438, 0.722, 13.109], [0.042, 10.028, 6.177], [8.38, 3.472, 11.786], [4.61, 8.6, 12.628], [6.75, 5.894, 5.448], [3.615, 5.347, 9.253], [4.349, 10.121, 10.511], [1.043, 8.726, 6.383], [5.498, 7.948, 10.005], [2.514, 9.02, 5.824], [9.442, 9.755, 8.51], [0.734, 1.188, 9.71], [4.476, 9.098, 7.728], [2.187, 9.219, 14.152], [7.927, 3.803, 6.762], [0.768, 8.149, 15.998], [8.487, 1.21, 6.959], [9.666, 3.9, 10.928], [2.326, 1.438, 10.003], [0.017, 8.71, 9.133], [0.1, 5.036, 11.735], [3.513, 2.834, 6.168], [9.813, 0.892, 13.983], [6.998, 10.442, 13.132], [0.571, 7.324, 5.723], [4.574, 1.642, 6.541], [4.758, 7.742, 8.562], [2.165, 1.891, 13.349], [6.659, 9.562, 14.468], [6.79, 9.638, 11.707], [0.627, 1.419, 13.18], [0.358, 5.767, 6.162], [10.457, 2.488, 10.433], [0.62, 10.019, 10.125], [5.62, 6.753, 7.624], [9.351, 6.058, 8.688], [3.076, 5.201, 10.758], [9.097, 4.793, 9.661], [4.083, 9.208, 6.147], [4.98, 4.259, 9.215], [0.53, 5.827, 13.129], [9.804, 0.37, 7.381], [9.771, 7.368, 9.597], [4.896, 7.964, 5.422], [0.142, 5.61, 7.783], [4.504, 1.344, 8.146], [3.15, 0.888, 12.451], [2.187, 5.708, 13.206], [0.369, 1.413, 8.086], [4.37, 0.25, 5.723], [3.077, 4.676, 12.307], [9.456, 5.36, 5.427], [0.261, 7.429, 13.426], [3.315, 7.041, 8.728], [0.729, 8.677, 14.441], [3.594, 0.97, 10.88], [8.207, 6.273, 7.574], [3.06, 4.377, 6.482], [7.349, 2.369, 7.17], [6.439, 8.215, 15.96], [9.882, 4.978, 22.521], [6.385, 7.785, 22.577], [8.14, 9.768, 18.388], [1.135, 8.936, 22.146], [9.884, 10.228, 22.522], [8.133, 3.686, 22.15], [1.058, 5.921, 17.035], [1.134, 7.467, 20.755], [1.132, 4.942, 20.563], [2.882, 4.979, 22.517], [6.497, 6.58, 15.007], [3.01, 3.526, 18.416], [2.884, 1.103, 21.047], [2.824, 8.864, 18.4], [8.136, 8.936, 22.15], [6.381, 2.536, 22.578], [6.383, 1.1, 21.052], [1.133, 3.687, 22.145], [8.131, 2.215, 20.764], [8.652, 5.574, 16.608], [2.884, 6.353, 21.047], [8.091, 4.714, 18.483], [4.642, 10.192, 20.564], [4.456, 8.766, 16.16], [2.885, 7.789, 22.572], [4.639, 4.943, 20.565], [4.634, 3.686, 22.147], [1.118, 0.699, 16.924], [1.074, 3.183, 16.868], [1.156, 10.008, 18.517], [8.134, 7.466, 20.761], [8.081, 0.726, 17.062], [4.907, 3.364, 16.61], [8.133, 4.939, 20.567], [9.881, 7.142, 17.172], [8.731, 4.11, 15.137], [2.816, 2.051, 16.998], [4.636, 7.467, 20.759], [9.881, 1.1, 21.05], [10.048, 8.761, 18.495], [6.372, 3.467, 18.743], [2.877, 0.89, 18.845], [8.309, 8.392, 16.749], [8.133, 10.19, 20.567], [6.368, 2.041, 17.36], [6.383, 4.977, 22.524], [9.905, 0.783, 18.932], [6.448, 5.978, 18.872], [6.996, 3.825, 14.296], [1.132, 10.192, 20.563], [9.908, 1.994, 17.288], [9.887, 7.788, 22.573], [4.594, 9.954, 18.357], [4.637, 8.936, 22.148], [1.131, 2.215, 20.756], [1.212, 4.578, 18.454], [2.926, 6.033, 18.927], [6.296, 0.774, 18.947], [9.739, 6.103, 18.937], [6.385, 6.35, 21.051], [4.634, 2.217, 20.758], [9.883, 6.351, 21.049], [6.384, 10.226, 22.526], [2.885, 10.229, 22.516], [6.281, 8.878, 18.089], [2.882, 2.539, 22.571], [4.438, 5.932, 16.753], [4.694, 4.809, 18.406], [9.868, 3.52, 18.677], [9.884, 2.538, 22.575], [4.649, 0.84, 16.883], [8.089, 3.203, 16.895], [10.228, 5.02, 14.271], [6.391, 3.036, 12.351], [2.822, 1.811, 14.827], [2.81, 7.283, 16.934], [5.855, 1.106, 13.201], [5.208, 4.938, 14.99], [4.595, 4.479, 12.858], [10.108, 9.876, 14.46], [4.127, 10.01, 14.232]]}, "structure_after_r2SCAN": {"cell_angstrom": [10.5, 10.5, 28.0], "elements": "Si Si Si O O O O O Si O O O O O O O O O Si O Si O O O Si O O O O O Si O Si O O Si Si O Si Si Si O O O Si O O O Si O O Si O Si Si O O O O O O O O Si O O O Si Si O Si Si Hf O O Hf Hf O Hf O O O O O O Hf O Hf O Hf Hf O O Hf Hf O O O O Hf O O Hf O O O O Hf Hf Hf O Hf O O O O O Hf O O O O O Hf O Hf Hf O Hf O O O Hf O Hf O O O O O Hf O O O O O Ho O Ho O Ho O O Ho", "tags": "1010001100100101101101001010101101011000111101100110110100011001010110001221222122211212222212121222111211211122111121211121212211112222212111211111111111", "positions_angstrom": [[5.326, 8.875, 11.192], [5.356, 6.507, 6.042], [5.193, 2.596, 9.077], [4.18, 5.397, 5.881], [1.628, 4.806, 5.809], [1.114, 8.47, 7.976], [4.818, 2.041, 10.579], [2.313, 3.026, 12.33], [8.049, 5.33, 6.253], [6.78, 2.412, 8.706], [9.601, 1.753, 14.805], [6.089, 2.103, 6.19], [2.906, 4.525, 8.105], [8.507, 0.412, 12.852], [0.042, 10.028, 6.177], [8.524, 3.395, 11.825], [4.596, 8.505, 12.535], [6.75, 5.894, 5.448], [3.621, 5.348, 9.244], [4.441, 9.992, 10.346], [1.043, 8.726, 6.383], [5.521, 7.782, 9.981], [2.514, 9.02, 5.824], [9.442, 9.755, 8.51], [0.771, 1.15, 9.686], [4.476, 9.098, 7.728], [2.258, 9.008, 14.108], [7.927, 3.803, 6.762], [0.823, 7.976, 15.997], [8.487, 1.21, 6.959], [9.745, 3.858, 10.888], [2.384, 1.333, 9.892], [0.017, 8.71, 9.133], [0.243, 4.964, 11.629], [3.513, 2.834, 6.168], [9.877, 0.569, 13.714], [7.038, 10.205, 12.98], [0.571, 7.324, 5.723], [4.574, 1.642, 6.541], [4.758, 7.742, 8.562], [2.187, 1.621, 13.129], [6.679, 9.316, 14.298], [6.829, 9.426, 11.558], [0.678, 1.091, 12.893], [0.358, 5.767, 6.162], [10.528, 2.458, 10.39], [0.627, 9.992, 10.119], [5.62, 6.753, 7.624], [9.351, 6.058, 8.688], [3.044, 5.142, 10.722], [9.111, 4.776, 9.659], [4.083, 9.208, 6.147], [4.977, 4.237, 9.208], [0.648, 5.58, 13.105], [9.804, 0.37, 7.381], [9.771, 7.366, 9.588], [4.896, 7.964, 5.422], [0.142, 5.61, 7.783], [4.504, 1.344, 8.146], [3.213, 0.644, 12.283], [2.304, 5.403, 13.234], [0.369, 1.413, 8.086], [4.37, 0.25, 5.723], [3.113, 4.43, 12.19], [9.456, 5.36, 5.427], [0.384, 7.154, 13.471], [3.315, 7.041, 8.728], [0.82, 8.457, 14.412], [3.656, 0.816, 10.735], [8.207, 6.273, 7.574], [3.06, 4.377, 6.482], [7.349, 2.369, 7.17], [6.452, 7.803, 15.642], [9.865, 4.395, 22.152], [6.369, 7.202, 22.207], [8.132, 9.286, 18.044], [1.119, 8.353, 21.776], [9.867, 9.644, 22.153], [8.116, 3.102, 21.781], [1.051, 5.512, 16.642], [1.117, 6.883, 20.386], [1.116, 4.358, 20.194], [2.866, 4.395, 22.147], [6.465, 6.227, 14.603], [2.982, 3.035, 18.11], [2.867, 0.519, 20.677], [2.827, 8.339, 18.122], [8.119, 8.352, 21.78], [6.364, 1.952, 22.208], [6.366, 0.516, 20.683], [1.116, 3.103, 21.775], [8.115, 1.631, 20.394], [8.6, 5.142, 16.286], [2.868, 5.769, 20.677], [8.066, 4.197, 18.134], [4.625, 9.608, 20.195], [4.47, 8.371, 15.94], [2.868, 7.205, 22.203], [4.622, 4.359, 20.196], [4.617, 3.102, 21.778], [1.095, 0.263, 16.612], [1.05, 2.75, 16.546], [1.115, 9.426, 18.112], [8.118, 6.882, 20.391], [8.078, 0.271, 16.715], [4.951, 2.973, 16.317], [8.116, 4.355, 20.197], [9.868, 6.678, 16.879], [8.746, 3.712, 14.833], [2.763, 1.58, 16.741], [4.62, 6.883, 20.389], [9.865, 0.516, 20.68], [9.968, 8.211, 18.268], [6.379, 2.927, 18.434], [2.873, 0.34, 18.47], [8.34, 7.951, 16.371], [8.116, 9.606, 20.198], [6.369, 1.568, 17.01], [6.366, 4.393, 22.154], [9.884, 0.228, 18.563], [6.443, 5.445, 18.514], [6.964, 3.463, 14.095], [1.115, 9.608, 20.193], [9.885, 1.52, 16.98], [9.87, 7.204, 22.204], [4.585, 9.443, 17.956], [4.621, 8.353, 21.778], [1.115, 1.632, 20.386], [1.176, 4.13, 18.079], [2.89, 5.513, 18.545], [6.263, 0.246, 18.555], [9.769, 5.549, 18.566], [6.368, 5.766, 20.681], [4.618, 1.633, 20.388], [9.866, 5.767, 20.679], [6.368, 9.643, 22.156], [2.868, 9.645, 22.146], [6.302, 8.353, 17.765], [2.865, 1.955, 22.201], [4.493, 5.538, 16.474], [4.694, 4.291, 18.058], [9.844, 3.002, 18.354], [9.867, 1.954, 22.205], [4.626, 0.401, 16.465], [8.076, 2.749, 16.548], [10.3, 4.687, 14.123], [6.486, 2.8, 12.152], [2.831, 1.501, 14.597], [2.832, 6.809, 16.657], [5.939, 0.906, 13.047], [5.211, 4.565, 14.735], [4.652, 4.167, 12.618], [10.153, 9.588, 14.28], [4.172, 9.858, 14.189]]}, "notes_on_the_results": {"known_limit": "Where our DFT code holds a lanthanide's 4f shell in the core, it uses pslibrary's PAW files with an added f projector. That projector was set by agreement with VASP, so a repeat in VASP isn't wholly independent. "}, "run_times": ["melt and quench of 2 cells with the learned potential PET-MAD, 64 runs (154 atoms): 1,901 to 5,498 s each on 4 vCPUs (AMD EPYC, Intel Xeon).", "r²SCAN relaxation in our DFT code, 128 runs (154 atoms): 103 to 530 s each on 16 vCPUs (AMD EPYC, Intel Xeon).", "HSE06 single point in our DFT code, 4 runs (154 atoms): 610 to 1,066 s each on 16 vCPUs (AMD EPYC, Intel Xeon)."]}